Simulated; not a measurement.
{"formula": "Cu2Mg(PO4)2", "space_group": "P1", "property": "phonon spectrum", "method": {"name": "harmonic phonons by finite displacements in r²SCAN", "program": "The DFT code for the forces and phonopy 4.13 for the interpolation, with our own scripts for the force constants and sums", "known_error": "In our tests of r²SCAN on magnetic insulators, mostly with a U, the highest optical frequency at Γ, without any longitudinal shift, was typically 1% from the measured one and at worst 35% (17 crystals), and the entropy, which lacks the spins' part, up to 22% too low (4)."}, "notes": ["The force constants are from frozen waves at 8 distinct wavevectors, on a superlattice that is at least 9 Å across.", "The LO–TO splitting is from Born charges and ε∞ found by perturbation theory with PBEsol+U, on the crystal as relaxed in PBEsol+U, with a U of 7 eV on Cu, so the longitudinal modes and the highest frequency are less sure than the rest.", "The optical frequencies at Γ are without the shift of the longitudinal modes.", "On a superlattice under 10 Å across the displacements may be off by 5% or more, since it has few of the long waves on which they rest.", "The sums over the modes are given whether or not the crystal survives to each temperature, and leave out anharmonicity, thermal expansion and the spins' part.", "An instability between the calculated wavevectors could be missed, as could a weak one to a uniform strain.", "The Debye temperature is that of a Debye spectrum with the same mean frequency, and can lie far from the usual one, which rests on the sound waves.", "The dispersion's lines are in the reciprocal axes of the conventional cell, and run from Γ up to the wave that doubles the primitive cell. A point with * is interpolated, which is least sure for the lowest branches, and can make a real mode imaginary. At ζ = 0 the longitudinal modes have their shift for that direction. On a superlattice under 10 Å across, a low mode with * can be off by half or more, as one was in our test of HfVGe.", "Wavevectors q are in the reciprocal axes of the conventional cell.", "The remaining notes are on the crystal's structure and ground state.", "r²SCAN can choose the wrong magnetic order, or give one to a crystal that really has none."], "caution": "The crystal's structure or ground state is in some doubt; see the notes after the results.", "structure": {"cell": {"a": 4.838, "b": 5.284, "c": 6.295, "alpha": 71.94, "beta": 87.13, "gamma": 68.82}, "sites": [["Cu", "1a", 0, 0, 0], ["Cu", "1a", 0.2766, 0.2213, 0.3136], ["Mg", "1a", 0.5619, 0.4709, 0.6246], ["P", "1a", 0.6386, 0.5678, 0.0946], ["P", "1a", 0.9191, 0.8675, 0.5409], ["O", "1a", 0.0443, -0.0048, 0.3145], ["O", "1a", 0.1273, 0.5664, 0.6561], ["O", "1a", 0.429, 0.8691, 0.9736], ["O", "1a", 0.5128, 0.4417, 0.3176], ["O", "1a", 0.6097, 0.8648, 0.4896], ["O", "1a", 0.6656, 0.3703, 0.9507], ["O", "1a", 0.8892, 0.0694, 0.6819], ["O", "1a", 0.9461, 0.5703, 0.1473]], "relaxed_in": "r²SCAN", "starting_structure": "a calculated one from the Materials Project"}, "values": {"has_imaginary_modes": false, "highest_frequency_cm-1": 1184, "optical_frequencies_at_gamma_cm-1": [93, 131, 138, 167, 181, 202, 212, 218, 246, 259, 274, 284, 293, 321, 365, 390, 407, 414, 424, 451, 491, 523, 560, 576, 603, 612, 626, 633, 922, 938, 953, 975, 988, 1022, 1081, 1131], "highest_longitudinal_frequency_at_gamma_cm-1": 1180, "frequencies_at_zone_boundary_cm-1": {"q = (0, 0, 1/2)": [67, 81, 90, 112, 125, 132, 162, 197, 208, 231, 241, 252, 257, 272, 275, 289, 338, 359, 391, 395, 400, 415, 446, 510, 522, 556, 558, 613, 628, 634, 651, 927, 951, 957, 990, 1020, 1032, 1094, 1139], "q = (1/2, 0, 1/2)": [71, 112, 127, 144, 153, 167, 176, 189, 198, 219, 223, 233, 258, 272, 284, 295, 327, 334, 368, 384, 412, 421, 461, 512, 518, 550, 566, 619, 629, 634, 646, 926, 946, 958, 992, 1014, 1041, 1107, 1148], "q = (0, 1/2, 0)": [79, 93, 110, 131, 133, 138, 166, 180, 207, 222, 230, 242, 259, 274, 283, 309, 327, 361, 374, 406, 415, 425, 453, 491, 523, 548, 580, 603, 624, 632, 649, 918, 941, 957, 983, 987, 1027, 1091, 1184], "q = (1/2, 0, 0)": [79, 103, 114, 116, 140, 165, 166, 179, 193, 213, 229, 244, 256, 262, 285, 293, 321, 339, 377, 396, 429, 439, 444, 502, 529, 568, 579, 606, 615, 632, 645, 924, 944, 954, 982, 1016, 1037, 1116, 1152], "q = (0, 1/2, 1/2)": [83, 102, 120, 129, 140, 164, 190, 202, 207, 220, 244, 247, 259, 269, 273, 311, 326, 363, 372, 392, 403, 419, 427, 500, 521, 559, 564, 603, 617, 642, 658, 925, 943, 954, 980, 988, 1029, 1112, 1160], "q = (1/2, 1/2, 0)": [86, 92, 116, 124, 144, 160, 178, 180, 201, 206, 224, 234, 241, 259, 272, 297, 327, 355, 387, 391, 407, 431, 453, 517, 521, 559, 577, 604, 627, 633, 644, 920, 942, 960, 992, 1034, 1042, 1089, 1142], "q = (1/2, 1/2, 1/2)": [86, 107, 128, 135, 151, 174, 180, 184, 200, 210, 230, 241, 246, 250, 278, 310, 334, 349, 365, 395, 403, 420, 442, 510, 525, 555, 574, 594, 625, 647, 649, 927, 954, 957, 987, 1021, 1051, 1090, 1138]}, "dispersion_cm-1": {"(ζ, 0, 0)": {"ζ = 0": [0, 0, 0, 96, 132, 138, 169, 181, 202, 212, 219, 246, 270, 275, 284, 297, 327, 366, 400, 412, 421, 437, 451, 491, 525, 569, 582, 604, 612, 628, 643, 924, 942, 953, 976, 1015, 1038, 1101, 1160], "ζ = 1/4*": [58, 68, 104, 119, 130, 150, 163, 172, 196, 210, 230, 248, 255, 271, 278, 298, 325, 358, 387, 405, 424, 435, 447, 492, 529, 568, 581, 605, 620, 628, 643, 924, 944, 954, 979, 1012, 1042, 1106, 1157], "ζ = 1/2": [79, 103, 114, 116, 140, 165, 166, 179, 193, 213, 229, 244, 256, 262, 285, 293, 321, 339, 377, 396, 429, 439, 444, 502, 529, 568, 579, 606, 615, 632, 645, 924, 944, 954, 982, 1016, 1037, 1116, 1152]}, "(0, ζ, 0)": {"ζ = 0": [0, 0, 0, 101, 131, 138, 169, 183, 202, 213, 219, 250, 269, 274, 288, 300, 322, 369, 395, 407, 422, 435, 452, 491, 523, 564, 576, 611, 618, 629, 647, 922, 940, 954, 976, 989, 1026, 1098, 1177], "ζ = 1/4*": [56, 61, 92, 111, 131, 150, 162, 170, 203, 216, 230, 257, 260, 271, 286, 299, 324, 368, 387, 409, 418, 426, 453, 491, 523, 555, 578, 607, 622, 631, 649, 920, 941, 955, 978, 988, 1028, 1093, 1180], "ζ = 1/2": [79, 93, 110, 131, 133, 138, 166, 180, 207, 222, 230, 242, 259, 274, 283, 309, 327, 361, 374, 406, 415, 425, 453, 491, 523, 548, 580, 603, 624, 632, 649, 918, 941, 957, 983, 987, 1027, 1091, 1184]}, "(0, 0, ζ)": {"ζ = 0": [0, 0, 0, 94, 133, 140, 172, 181, 202, 212, 218, 246, 262, 275, 285, 300, 338, 374, 390, 409, 415, 427, 454, 493, 526, 561, 576, 611, 624, 626, 638, 930, 949, 954, 987, 1022, 1032, 1092, 1140], "ζ = 1/4*": [39, 53, 84, 99, 125, 143, 163, 178, 213, 220, 231, 246, 262, 269, 283, 294, 335, 371, 391, 403, 407, 424, 447, 501, 524, 556, 569, 613, 625, 631, 645, 929, 951, 955, 989, 1021, 1032, 1093, 1140], "ζ = 1/2": [67, 81, 90, 112, 125, 132, 162, 197, 208, 231, 241, 252, 257, 272, 275, 289, 338, 359, 391, 395, 400, 415, 446, 510, 522, 556, 558, 613, 628, 634, 651, 927, 951, 957, 990, 1020, 1032, 1094, 1139]}}, "density_of_states": {"bin_width_cm-1": 100, "percent_of_modes": [5, 17, 18, 11, 9, 10, 10, 0, 0, 11, 6, 4]}, "mean_frequency_cm-1": 476, "mean_frequency_by_element_cm-1": {"Cu": 195, "Mg": 323, "P": 635, "O": 526}, "debye_temperature_of_the_mean_frequency_K": 913, "widest_gap_cm-1": 254, "branch_groups": [{"branches": 23, "range_cm-1": [0, 461], "kinetic_energy_percent": {"O": 53, "Cu": 25, "Mg": 12, "P": 10}}, {"branches": 2, "range_cm-1": [484, 531], "kinetic_energy_percent": {"O": 82, "P": 12}}, {"branches": 2, "range_cm-1": [547, 582], "kinetic_energy_percent": {"O": 76, "P": 20}}, {"branches": 4, "range_cm-1": [594, 664], "kinetic_energy_percent": {"O": 81, "P": 14}}, {"branches": 3, "range_cm-1": [918, 963], "kinetic_energy_percent": {"O": 84, "P": 16}}, {"branches": 4, "range_cm-1": [975, 1116], "kinetic_energy_percent": {"O": 61, "P": 39}}, {"branches": 1, "range_cm-1": [1131, 1184], "kinetic_energy_percent": {"O": 59, "P": 41}}], "zero_point_energy_meV_per_atom": 88.5, "vibrational_free_energy_meV_per_atom": {"50 K": 88, "100 K": 87, "200 K": 80, "298 K": 67, "600 K": -6, "1000 K": -155}, "vibrational_entropy_J_per_K_mol_atoms": {"50 K": 0.9, "100 K": 3.7, "200 K": 10.2, "298 K": 16.1, "600 K": 29.6, "1000 K": 41.3}, "isochoric_heat_capacity_J_per_K_mol_atoms": {"50 K": 2.2, "100 K": 6.4, "200 K": 12.7, "298 K": 16.5, "600 K": 21.7, "1000 K": 23.6}, "isochoric_specific_heat_at_298_K_J_per_g_K": 0.629, "mean_on_site_force_constant_N_per_m": {"Cu": 196, "Mg": 173, "P": 977, "O": 348}, "rms_displacement_along_one_axis_at_298_K_Å": {"Cu": 0.087, "Mg": 0.083, "P": 0.068, "O": 0.087}, "rms_displacement_along_one_axis_at_0_K_Å": {"Cu": 0.043, "Mg": 0.052, "P": 0.039, "O": 0.056}, "rms_displacement_by_axis_at_298_K_Å": {"Cu": {"a": 0.088, "b": 0.095, "c": 0.084}, "Mg": {"a": 0.091, "b": 0.086, "c": 0.074}, "P": {"a": 0.066, "b": 0.071, "c": 0.066}, "O": {"a": 0.086, "b": 0.089, "c": 0.088}}}, "ground_state": {"method": "r²SCAN", "program": "dft", "energy_above_hull_meV_per_atom": 4, "magnetic_order": "antiferromagnetic"}, "notes_on_the_results": {"notes": ["The zone's boundary is listed only where a wave doubles the cell. The softest mode there has 48% of its kinetic energy on Cu, 30% on O and 15% on P.", "The forces are those of its calculated antiferromagnetic order at 0 K.", "The remaining notes are on the crystal's structure and ground state.", "Learned potentials relaxed some other structures of this formula and put them higher, and DFT didn't calculate them, so one may still be lower.", "Without a U, the gap in r²SCAN of a compound with moments on an open d shell can be several times too narrow."]}, "run_times": {"this_property": ["r²SCAN single point, 352 runs (spin-polarised): from 22 s (26 atoms, 96 k-points) to 2.0 min (52 atoms, 48 k-points) on 16 vCPUs (AMD EPYC), summing to 6.0 h.", "PBEsol+U single point, 3 runs (26 atoms, spin-polarised): from 13 s (36 k-points) to 40 s (150 k-points) on 16 vCPUs (AMD EPYC), summing to 67 s.", "PBEsol+U search for the lowest filling of the orbitals (26 atoms, 12 k-points, spin-polarised, light settings): 20 s on 4 vCPUs (AMD EPYC).", "PBEsol+U relaxation (26 atoms, 36 k-points, spin-polarised, 7 steps): 29 s on 16 vCPUs (AMD EPYC).", "PBEsol+U single point with band energies, 2 runs (26 atoms, 150 k-points, spin-polarised): 48 s (bands at 46 k-points) and 84 s (bands at 156 k-points) on 16 vCPUs (AMD EPYC).", "PBEsol+U DFPT permittivity and Born charges with their ground state (26 atoms, 60 k-points, further k-points of its own for the field's response, spin-polarised): 84 s on 16 vCPUs (AMD EPYC).", "phonopy, phonon spectrum and thermal properties from given force constants (13 atoms): 7 s on 4 vCPUs (AMD EPYC).", "phonopy, phonon density of states from given force constants (13 atoms): 4 s on 4 vCPUs (AMD EPYC).", "phonopy, phonon dispersion from given force constants (13 atoms): 2 s on 4 vCPUs (AMD EPYC).", "Together these used 97 vCPU-hours."]}}